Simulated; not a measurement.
{"formula": "VFePd14", "space_group": "P4/mmm", "property": "orbital make-up of the electronic states", "method": {"name": "r²SCAN, with Löwdin's projections of the states", "program": "our DFT code", "known_error": "In our tests on 61 crystals, our DFT code and VASP agreed within 0.05 eV on a centre and 1 point on a share nine times in ten, but another choice of orbitals often changes a share by 10 to 60% of itself, and typically moves a centre by 0.1 eV, or by 0.3 for an early metal's d and 0.7 for a metal's p."}, "notes": ["Our DFT code projects the states on free atoms' orbitals, made orthogonal by Löwdin's method, and our own script averages over energy, so counts and shares are approximate.", "A shell's centre is the mean energy of the middle 80% of its filled states, over all its element's atoms, and its marks are the means around their 10% and 90% points. Its count includes its share of the bonds, so a formally empty shell has one too.", "Energies are from the Fermi level, and states are counted down to −12 eV, or −17 for V 3d. A shell may have gaps between its marks, so its centre is a mean and needn't be a level. Weight in a distant band can pull a mark far out, and the centre too.", "Densities of states are of both spins, and are converged to about 5%, except beside narrow peaks and in dips. Those at the Fermi level are averaged over about 0.1 eV, so beside a steep edge they take in its tail.", "The rest of the states lies in shells that aren't named, such as most elements' outer s, or in no orbital, as between the atoms. Most metals' empty p shells aren't projected on, so their neighbours' counts and shares take in part of that weight.", "The remaining notes are on the crystal's structure and ground state.", "r²SCAN puts the magnetic metals Cr, Fe and Co too low in energy beside many of their compounds, so one that has been made can seem unstable, most of all where that element is among its competing phases.", "r²SCAN can give a metal moments that are too large, or that the real one lacks, and can choose the wrong order."], "values": {"filled_shells": {"V 3d": {"electrons_per_atom": 3.6, "centre_eV": -2.16, "lower_mark_eV": -4.7, "upper_mark_eV": -0.2}, "Fe 3d": {"electrons_per_atom": 6.3, "centre_eV": -4.1, "lower_mark_eV": -5.5, "upper_mark_eV": -1.3}, "Pd 4d": {"electrons_per_atom": 9.3, "centre_eV": -2.75, "lower_mark_eV": -4.8, "upper_mark_eV": -0.7}}, "states_at_the_fermi_level_per_eV_per_atom": 0.91, "mean_states_per_eV_per_atom_in_ranges_from_the_fermi_level": {"−1.5 to 0 eV": 1.5, "−0.3 to 0 eV": 1.19, "0 to 0.3 eV": 0.8, "0 to 1.5 eV": 0.64}, "shares_at_the_fermi_level_percent": {"Pd 4d": 77, "V 3d": 11, "Fe 3d": 2, "the rest": 9}, "states_at_the_fermi_level_per_eV_per_atom_of_its_element": {"V 3d": 1.62, "Fe 3d": 0.35, "Pd 4d": 0.8}}, "structure": {"cell": {"a": 5.509, "c": 7.745}, "sites": [["V", "1a", 0, 0, 0], ["Fe", "1c", 0.5, 0.5, 0], ["Pd", "1b", 0, 0, 0.5], ["Pd", "1d", 0.5, 0.5, 0.5], ["Pd", "2e", 0, 0.5, 0.5], ["Pd", "2f", 0, 0.5, 0], ["Pd", "8r", 0.2494, 0.2494, 0.2414]], "relaxed_in": "r²SCAN", "starting_structure": "a calculated one from the Alexandria database"}, "ground_state": {"method": "r²SCAN", "program": "our DFT code", "energy_above_hull_meV_per_atom": 17, "magnetic_order": "ferrimagnetic"}, "notes_on_the_results": {"notes": ["Within 1.5 eV of the Fermi level the density of states, per eV and atom and averaged over about 0.1 eV, is highest (1.92) at the lower end of that range. Within 1.5 eV of the Fermi level it is lowest (0.34) at +1.35 eV."]}, "run_times": {"this_property": ["Our DFT code, r²SCAN single point with density of states (16 atoms, 245 k-points, 1,296-point k-mesh for the density of states, spin-polarised): 9.9 min on 4 vCPUs (Intel Xeon)."]}}